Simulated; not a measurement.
{"material": "amorphous Y₀.₉Er₀.₁O₁.₅ on 4H-SiC", "family": "amorphous insulators on GaN and silicon carbide", "design": {"channel": "4H-SiC", "host": "Y", "guest": "Er", "share": 0.1, "nitrogen": 0}, "what": "one periodic stack of amorphous Y₀.₉Er₀.₁O₁.₅ and 4H-SiC(0001), with two interfaces", "formula": "Er4Y34C120H24O69Si120", "method": "Quenched from the melt with the learned potential PET-MAD, and partly relaxed in r²SCAN (our DFT code) with the channel's inner planes held. The barriers use this stack's line-up, HSE06 edges for the channel, and dielectric-dependent PBE0 edges for the vibrating glass. The channel is two mirrored halves, whose backs are capped with hydrogen and face each other across a gap.", "check_against_measurements": {"summary": "Barriers for holes were compared with 18 photoemission values from three groups, mostly of simple oxides on GaN. A change of insulator within one group's values was 0.63 eV off, against 1.03 eV for predicting no change, but among the metal oxides alone it was hardly better than predicting no change. Barriers for electrons failed the same check (1.6 eV off, no better than no change), and oxynitrides, the interface's own dipole and the other properties are unchecked.", "properties": {"barrier for holes": {"bar": "missed, with an error in a change of 0.63 eV, where 0.5 was allowed and predicting no change gives 1.03", "least_change_taken_as_resolved": "0.65 eV"}}, "failed": {"barrier for electrons": "an error in a change of 1.63 eV, against a bar of 0.50 and 1.60 for predicting no change"}}, "known_limit": "Against 12 measured cases on GaN and SiC, ten of this method's conduction edges were within about 0.8 eV, as often high as low. MgO's was about 3 eV too low, and that of an oxide of Al and Ti 1.5 eV too high. So a change in the barrier for electrons between insulators was no better than predicting none. Where our DFT code holds a lanthanide's 4f shell in the core, it uses pslibrary's PAW files with an added f projector. That projector was set by agreement with VASP, so a repeat in VASP isn't wholly independent.", "caveats": ["The learned potential treated Er as Y. DFT has Er with its 4f shell in the core, so the edges leave out any 4f levels.", "By our own rule, a cell is partly crystallised if its cations' strongest Bragg peak is over half a perfect crystal's. Glassy ones have 0.15 to 0.4 of it, and some lie between.", "The hybrid's gaps of these glasses can miss those of real films by about 2 eV either way. Silica's is 9.9 eV against a measured 8.9 (Afanas'ev and Stesmans, 2000), and MgO's barriers on GaN are 2.3 eV for holes and 0.1 for electrons, against a measured 1.2 and 2.8 (Supardan and colleagues, 2019)."], "quench_ps": 13.8, "partly_crystallised": false, "strongest_bragg_peak_of_the_cations": 0.379, "barriers_ev": {"electrons": -0.132, "holes": 2.602}, "r2scan_gap_at_one_k_point_ev": 1.749, "largest_force_left_ev_angstrom": 0.078, "structure_from_learned_potential": {"lattice_angstrom": [[9.228, 5.328, 0.0], [-9.228, 5.328, 0.0], [0.0, 0.0, 47.231]], "sites_fractional": [["Si", 0.0016, 0.5033, 0.5792], ["Si", 0.1662, 0.8326, 0.5783], ["Si", 0.9992, 0.9991, 0.5786], ["Si", 0.1668, 0.3405, 0.5814], ["Si", 0.3333, 0.6728, 0.5805], ["Si", 0.3308, 0.1722, 0.581], ["Si", 0.4974, 0.5052, 0.5824], ["Si", 0.6697, 0.8359, 0.5812], ["Si", 0.5041, 0.0032, 0.5798], ["Si", 0.6696, 0.3345, 0.5812], ["Si", 0.8331, 0.6658, 0.581], ["Si", 0.8348, 0.168, 0.5798], ["C", 0.1671, 0.668, 0.5657], ["C", 0.335, 0.0048, 0.5677], ["C", 0.1661, 0.1711, 0.5672], ["C", 0.3335, 0.5041, 0.5676], ["C", 0.5031, 0.8365, 0.5672], ["C", 0.5012, 0.3373, 0.569], ["C", 0.6666, 0.6675, 0.5681], ["C", 0.8333, 0.0011, 0.5666], ["C", 0.6685, 0.1694, 0.5668], ["C", 0.8328, 0.5007, 0.567], ["C", 0.9984, 0.8316, 0.5663], ["C", 0.0003, 0.3354, 0.5669], ["Si", 0.1667, 0.6665, 0.5264], ["Si", 0.3339, 0.0013, 0.5271], ["Si", 0.1668, 0.1679, 0.5271], ["Si", 0.3334, 0.5006, 0.5274], ["Si", 0.5007, 0.8337, 0.5271], ["Si", 0.5002, 0.3343, 0.5278], ["Si", 0.6663, 0.6666, 0.5275], ["Si", 0.8328, 1.0, 0.5268], ["Si", 0.667, 0.1673, 0.5269], ["Si", 0.8329, 0.5, 0.527], ["Si", 0.9991, 0.8324, 0.5266], ["Si", 0.0003, 0.3336, 0.527], ["C", 0.1667, 0.5, 0.5137], ["C", 0.3333, 0.8333, 0.5137], ["C", 0.1667, 1.0, 0.5137], ["C", 0.3333, 0.3333, 0.5137], ["C", 0.5, 0.6667, 0.5137], ["C", 0.5, 0.1667, 0.5137], ["C", 0.6667, 0.5, 0.5137], ["C", 0.8333, 0.8333, 0.5137], ["C", 0.6667, 1.0, 0.5137], ["C", 0.8333, 0.3333, 0.5137], ["C", 0.0, 0.6667, 0.5137], ["C", 0.0, 0.1667, 0.5137], ["Si", 0.1667, 0.5, 0.4736], ["Si", 0.3333, 0.8333, 0.4736], ["Si", 0.1667, 1.0, 0.4736], ["Si", 0.3333, 0.3333, 0.4736], ["Si", 0.5, 0.6667, 0.4736], ["Si", 0.5, 0.1667, 0.4736], ["Si", 0.6667, 0.5, 0.4736], ["Si", 0.8333, 0.8333, 0.4736], ["Si", 0.6667, 1.0, 0.4736], ["Si", 0.8333, 0.3333, 0.4736], ["Si", 0.0, 0.6667, 0.4736], ["Si", 0.0, 0.1667, 0.4736], ["C", 0.1667, 0.6667, 0.4602], ["C", 0.3333, 0.0, 0.4602], ["C", 0.1667, 0.1667, 0.4602], ["C", 0.3333, 0.5, 0.4602], ["C", 0.5, 0.8333, 0.4602], ["C", 0.5, 0.3333, 0.4602], ["C", 0.6667, 0.6667, 0.4602], ["C", 0.8333, 0.0, 0.4602], ["C", 0.6667, 0.1667, 0.4602], ["C", 0.8333, 0.5, 0.4602], ["C", 0.0, 0.8333, 0.4602], ["C", 0.0, 0.3333, 0.4602], ["Si", 0.1667, 0.6667, 0.4203], ["Si", 0.3333, 0.0, 0.4203], ["Si", 0.1667, 0.1667, 0.4203], ["Si", 0.3333, 0.5, 0.4203], ["Si", 0.5, 0.8333, 0.4203], ["Si", 0.5, 0.3333, 0.4203], ["Si", 0.6667, 0.6667, 0.4203], ["Si", 0.8333, 0.0, 0.4203], ["Si", 0.6667, 0.1667, 0.4203], ["Si", 0.8333, 0.5, 0.4203], ["Si", 0.0, 0.8333, 0.4203], ["Si", 0.0, 0.3333, 0.4203], ["C", 1.0, 0.5, 0.4071], ["C", 0.1667, 0.8333, 0.4071], ["C", 0.0, 0.0, 0.4071], ["C", 0.1667, 0.3333, 0.4071], ["C", 0.3333, 0.6667, 0.4071], ["C", 0.3333, 0.1667, 0.4071], ["C", 0.5, 0.5, 0.4071], ["C", 0.6667, 0.8333, 0.4071], ["C", 0.5, 1.0, 0.4071], ["C", 0.6667, 0.3333, 0.4071], ["C", 0.8333, 0.6667, 0.4071], ["C", 0.8333, 0.1667, 0.4071], ["Si", 1.0, 0.5, 0.367], ["Si", 0.1667, 0.8333, 0.367], ["Si", 0.0, 0.0, 0.367], ["Si", 0.1667, 0.3333, 0.367], ["Si", 0.3333, 0.6667, 0.367], ["Si", 0.3333, 0.1667, 0.367], ["Si", 0.5, 0.5, 0.367], ["Si", 0.6667, 0.8333, 0.367], ["Si", 0.5, 1.0, 0.367], ["Si", 0.6667, 0.3333, 0.367], ["Si", 0.8333, 0.6667, 0.367], ["Si", 0.8333, 0.1667, 0.367], ["C", 0.1667, 0.6667, 0.3536], ["C", 0.3333, 0.0, 0.3536], ["C", 0.1667, 0.1667, 0.3536], ["C", 0.3333, 0.5, 0.3536], ["C", 0.5, 0.8333, 0.3536], ["C", 0.5, 0.3333, 0.3536], ["C", 0.6667, 0.6667, 0.3536], ["C", 0.8333, 0.0, 0.3536], ["C", 0.6667, 0.1667, 0.3536], ["C", 0.8333, 0.5, 0.3536], ["C", 0.0, 0.8333, 0.3536], ["C", 0.0, 0.3333, 0.3536], ["H", 0.1667, 0.6667, 0.331], ["H", 0.3333, 0.0, 0.331], ["H", 0.1667, 0.1667, 0.331], ["H", 0.3333, 0.5, 0.331], ["H", 0.5, 0.8333, 0.331], ["H", 0.5, 0.3333, 0.331], ["H", 0.6667, 0.6667, 0.331], ["H", 0.8333, 0.0, 0.331], ["H", 0.6667, 0.1667, 0.331], ["H", 0.8333, 0.5, 0.331], ["H", 0.0, 0.8333, 0.331], ["H", 0.0, 0.3333, 0.331], ["Si", 0.0023, 0.505, 0.9979], ["Si", 0.1683, 0.8427, 0.0004], ["Si", 0.9988, 0.0021, 0.0006], ["Si", 0.1697, 0.3348, 0.9998], ["Si", 0.3368, 0.6693, 0.0002], ["Si", 0.3366, 0.1693, 0.0006], ["Si", 0.5036, 0.503, 0.9987], ["Si", 0.6682, 0.8351, 0.9991], ["Si", 0.5022, 0.0042, 1.0], ["Si", 0.669, 0.3384, 0.9991], ["Si", 0.8363, 0.6719, 0.9995], ["Si", 0.834, 0.1694, 0.9977], ["C", 0.1686, 0.6709, 0.0122], ["C", 0.3369, 0.0039, 0.014], ["C", 0.1678, 0.1679, 0.0134], ["C", 0.3358, 0.5023, 0.013], ["C", 0.5024, 0.8365, 0.0128], ["C", 0.5027, 0.337, 0.0131], ["C", 0.6686, 0.6695, 0.0128], ["C", 0.8325, 0.003, 0.0128], ["C", 0.6691, 0.1709, 0.0125], ["C", 0.8364, 0.504, 0.0124], ["C", 0.0001, 0.8368, 0.0139], ["C", 0.0016, 0.3369, 0.0116], ["Si", 0.1666, 0.6669, 0.0528], ["Si", 0.3341, 0.0007, 0.0535], ["Si", 0.1668, 0.1668, 0.0533], ["Si", 0.3338, 0.5003, 0.0531], ["Si", 0.5006, 0.8339, 0.0531], ["Si", 0.5007, 0.3342, 0.0531], ["Si", 0.6669, 0.6671, 0.0529], ["Si", 0.8329, 0.0006, 0.0529], ["Si", 0.6673, 0.1675, 0.0528], ["Si", 0.834, 0.5006, 0.0528], ["Si", 0.9997, 0.8337, 0.0535], ["Si", 0.9999, 0.334, 0.0524], ["C", 0.1667, 0.5, 0.0665], ["C", 0.3333, 0.8333, 0.0665], ["C", 0.1667, 1.0, 0.0665], ["C", 0.3333, 0.3333, 0.0665], ["C", 0.5, 0.6667, 0.0665], ["C", 0.5, 0.1667, 0.0665], ["C", 0.6667, 0.5, 0.0665], ["C", 0.8333, 0.8333, 0.0665], ["C", 0.6667, 1.0, 0.0665], ["C", 0.8333, 0.3333, 0.0665], ["C", 0.0, 0.6667, 0.0665], ["C", 0.0, 0.1667, 0.0665], ["Si", 0.1667, 0.5, 0.1066], ["Si", 0.3333, 0.8333, 0.1066], ["Si", 0.1667, 1.0, 0.1066], ["Si", 0.3333, 0.3333, 0.1066], ["Si", 0.5, 0.6667, 0.1066], ["Si", 0.5, 0.1667, 0.1066], ["Si", 0.6667, 0.5, 0.1066], ["Si", 0.8333, 0.8333, 0.1066], ["Si", 0.6667, 1.0, 0.1066], ["Si", 0.8333, 0.3333, 0.1066], ["Si", 0.0, 0.6667, 0.1066], ["Si", 0.0, 0.1667, 0.1066], ["C", 0.1667, 0.6667, 0.12], ["C", 0.3333, 0.0, 0.12], ["C", 0.1667, 0.1667, 0.12], ["C", 0.3333, 0.5, 0.12], ["C", 0.5, 0.8333, 0.12], ["C", 0.5, 0.3333, 0.12], ["C", 0.6667, 0.6667, 0.12], ["C", 0.8333, 0.0, 0.12], ["C", 0.6667, 0.1667, 0.12], ["C", 0.8333, 0.5, 0.12], ["C", 0.0, 0.8333, 0.12], ["C", 0.0, 0.3333, 0.12], ["Si", 0.1667, 0.6667, 0.1599], ["Si", 0.3333, 0.0, 0.1599], ["Si", 0.1667, 0.1667, 0.1599], ["Si", 0.3333, 0.5, 0.1599], ["Si", 0.5, 0.8333, 0.1599], ["Si", 0.5, 0.3333, 0.1599], ["Si", 0.6667, 0.6667, 0.1599], ["Si", 0.8333, 0.0, 0.1599], ["Si", 0.6667, 0.1667, 0.1599], ["Si", 0.8333, 0.5, 0.1599], ["Si", 0.0, 0.8333, 0.1599], ["Si", 0.0, 0.3333, 0.1599], ["C", 1.0, 0.5, 0.1731], ["C", 0.1667, 0.8333, 0.1731], ["C", 0.0, 0.0, 0.1731], ["C", 0.1667, 0.3333, 0.1731], ["C", 0.3333, 0.6667, 0.1731], ["C", 0.3333, 0.1667, 0.1731], ["C", 0.5, 0.5, 0.1731], ["C", 0.6667, 0.8333, 0.1731], ["C", 0.5, 1.0, 0.1731], ["C", 0.6667, 0.3333, 0.1731], ["C", 0.8333, 0.6667, 0.1731], ["C", 0.8333, 0.1667, 0.1731], ["Si", 1.0, 0.5, 0.2132], ["Si", 0.1667, 0.8333, 0.2132], ["Si", 0.0, 0.0, 0.2132], ["Si", 0.1667, 0.3333, 0.2132], ["Si", 0.3333, 0.6667, 0.2132], ["Si", 0.3333, 0.1667, 0.2132], ["Si", 0.5, 0.5, 0.2132], ["Si", 0.6667, 0.8333, 0.2132], ["Si", 0.5, 1.0, 0.2132], ["Si", 0.6667, 0.3333, 0.2132], ["Si", 0.8333, 0.6667, 0.2132], ["Si", 0.8333, 0.1667, 0.2132], ["C", 0.1667, 0.6667, 0.2266], ["C", 0.3333, 0.0, 0.2266], ["C", 0.1667, 0.1667, 0.2266], ["C", 0.3333, 0.5, 0.2266], ["C", 0.5, 0.8333, 0.2266], ["C", 0.5, 0.3333, 0.2266], ["C", 0.6667, 0.6667, 0.2266], ["C", 0.8333, 0.0, 0.2266], ["C", 0.6667, 0.1667, 0.2266], ["C", 0.8333, 0.5, 0.2266], ["C", 0.0, 0.8333, 0.2266], ["C", 0.0, 0.3333, 0.2266], ["H", 0.1667, 0.6667, 0.2492], ["H", 0.3333, 0.0, 0.2492], ["H", 0.1667, 0.1667, 0.2492], ["H", 0.3333, 0.5, 0.2492], ["H", 0.5, 0.8333, 0.2492], ["H", 0.5, 0.3333, 0.2492], ["H", 0.6667, 0.6667, 0.2492], ["H", 0.8333, 0.0, 0.2492], ["H", 0.6667, 0.1667, 0.2492], ["H", 0.8333, 0.5, 0.2492], ["H", 0.0, 0.8333, 0.2492], ["H", 0.0, 0.3333, 0.2492], ["O", 0.1783, 0.33, 0.9652], ["Y", 0.1708, 0.9634, 0.7032], ["O", 0.7442, 0.977, 0.908], ["Y", 0.1658, 0.1417, 0.937], ["O", 0.3172, 0.1733, 0.6165], ["O", 0.5109, 0.1931, 0.8532], ["O", 0.1959, 0.5648, 0.8497], ["Y", 0.5815, 0.7655, 0.7135], ["O", 0.5112, 0.0092, 0.6149], ["Y", 0.8828, 0.2163, 0.9195], ["O", 0.4911, 0.5114, 0.6176], ["O", 0.8974, 0.2249, 0.8696], ["O", 0.8906, 0.0427, 0.6634], ["O", 0.0482, 0.6519, 0.9043], ["Y", 0.6625, 0.9949, 0.6463], ["O", 0.1897, 0.879, 0.8511], ["O", 0.3817, 0.5463, 0.6985], ["O", 0.3701, 0.2478, 0.9115], ["Y", 0.7513, 0.3165, 0.8586], ["Y", 0.3319, 0.0027, 0.6375], ["O", 0.5034, 0.505, 0.9643], ["O", 0.3425, 0.67, 0.9649], ["O", 0.5107, 0.877, 0.8519], ["Y", 0.1187, 0.1641, 0.6415], ["O", 0.1692, 0.5826, 0.6706], ["O", 0.1287, 0.3153, 0.9106], ["Er", 0.1315, 0.3443, 0.8654], ["O", 0.1658, 0.3471, 0.6163], ["O", 0.3616, 0.3795, 0.761], ["Y", 0.8267, 0.5178, 0.9332], ["O", 0.0004, 0.5064, 0.6138], ["O", 0.5223, 0.8152, 0.6718], ["O", 0.6574, 0.3511, 0.738], ["O", 0.6675, 0.8336, 0.964], ["O", 0.6805, 0.3358, 0.6165], ["O", 0.1797, 0.187, 0.6859], ["Y", 0.2023, 0.5895, 0.7167], ["Y", 0.3493, 0.3419, 0.7127], ["Y", 0.2582, 0.9056, 0.7656], ["O", 0.1509, 0.7699, 0.7257], ["O", 0.6697, 0.3446, 0.9642], ["Y", 0.4146, 0.6849, 0.7852], ["O", 0.8903, 0.8943, 0.8464], ["Er", 0.3777, 0.6091, 0.6516], ["O", 0.9962, 0.9734, 0.727], ["O", 0.1675, 0.8591, 0.9664], ["O", 0.3062, 0.0867, 0.7976], ["Y", 0.0852, 0.0055, 0.8186], ["Y", 0.4771, 0.2554, 0.7702], ["O", 0.5271, 0.0694, 0.774], ["Y", 0.5621, 0.1662, 0.7071], ["Y", 0.7262, 0.0579, 0.7781], ["O", 0.5031, 0.007, 0.9649], ["Y", 0.8661, 0.8533, 0.7634], ["O", 0.3118, 0.8026, 0.8], ["O", 0.9694, 0.0879, 0.7858], ["O", 0.3982, 0.7289, 0.7424], ["O", 0.0358, 0.8239, 0.786], ["Y", 0.8506, 0.8307, 0.6463], ["O", 0.3688, 0.6763, 0.9111], ["O", 0.9967, 0.9895, 0.6128], ["Er", 0.7431, 0.5385, 0.7093], ["O", 0.7369, 0.3047, 0.9078], ["Y", 0.9424, 0.1234, 0.7077], ["O", 0.0933, 0.3419, 0.7287], ["Y", 0.5375, 0.8771, 0.9334], ["O", 0.7271, 0.1827, 0.6762], ["O", 0.6822, 0.842, 0.616], ["O", 0.1683, 0.827, 0.6126], ["O", 0.163, 0.5075, 0.7882], ["O", 0.7836, 0.6604, 0.9062], ["Y", 0.469, 0.021, 0.8227], ["O", 0.3508, 0.1214, 0.734], ["O", 0.7142, 0.1294, 0.8233], ["O", 0.3402, 0.1667, 0.966], ["O", 0.8308, 0.168, 0.6145], ["O", 0.382, 0.0217, 0.6806], ["Y", 0.504, 0.1778, 0.9355], ["O", 0.8322, 0.1689, 0.9632], ["Y", 0.9553, 0.755, 0.8749], ["Y", 0.6321, 0.4721, 0.6456], ["O", 0.3303, 0.6853, 0.6143], ["O", 0.1951, 0.1962, 0.848], ["O", 0.8483, 0.5136, 0.6677], ["O", 0.0774, 0.8824, 0.6611], ["O", 0.7359, 0.0056, 0.7308], ["Y", 0.0567, 0.6715, 0.6469], ["O", 0.053, 0.9631, 0.9059], ["O", 0.6909, 0.6617, 0.6743], ["O", 0.005, 0.5193, 0.9624], ["O", 0.6519, 0.8351, 0.7851], ["O", 0.7113, 0.6835, 0.7355], ["Y", 0.8416, 0.8438, 0.9342], ["O", 0.8315, 0.6597, 0.6162], ["O", 0.54, 0.3573, 0.6871], ["O", 0.9924, 0.0008, 0.9658], ["Er", 0.3418, 0.4894, 0.9367], ["Y", 0.8593, 0.3377, 0.6441], ["Y", 0.3101, 0.7679, 0.8752], ["O", 0.8399, 0.6791, 0.9647], ["Y", 0.1394, 0.3114, 0.7721], ["O", 0.8927, 0.5413, 0.8439], ["Y", 0.7504, 0.9838, 0.8575], ["Y", 0.1868, 0.7161, 0.9401], ["O", 0.3946, 0.958, 0.9092], ["Y", 0.302, 0.1053, 0.8754], ["Y", 0.0915, 0.6285, 0.8177]]}, "structure_after_r2scan": {"lattice_angstrom": [[9.228, 5.328, 0.0], [-9.228, 5.328, 0.0], [0.0, 0.0, 47.231]], "sites_fractional": [["Si", 0.9991, 0.4991, 0.579], ["Si", 0.1634, 0.8288, 0.5783], ["Si", 0.9984, 0.9961, 0.5788], ["Si", 0.1658, 0.3383, 0.5816], ["Si", 0.3314, 0.6704, 0.5808], ["Si", 0.3297, 0.1702, 0.5811], ["Si", 0.4965, 0.5025, 0.5823], ["Si", 0.6692, 0.8325, 0.581], ["Si", 0.5026, 0.0001, 0.5799], ["Si", 0.6686, 0.3309, 0.5812], ["Si", 0.8311, 0.6617, 0.5807], ["Si", 0.8334, 0.1637, 0.5799], ["C", 0.1654, 0.6648, 0.5658], ["C", 0.3333, 0.002, 0.568], ["C", 0.1649, 0.1689, 0.5675], ["C", 0.3326, 0.5022, 0.5679], ["C", 0.5017, 0.8336, 0.5674], ["C", 0.5003, 0.3349, 0.5691], ["C", 0.6653, 0.6645, 0.5679], ["C", 0.8329, 0.9983, 0.5665], ["C", 0.6673, 0.1662, 0.567], ["C", 0.8314, 0.4976, 0.5668], ["C", 0.9969, 0.8291, 0.5664], ["C", 0.999, 0.3321, 0.567], ["Si", 0.1664, 0.6659, 0.5265], ["Si", 0.3336, 0.0008, 0.5272], ["Si", 0.1664, 0.1676, 0.5272], ["Si", 0.3332, 0.5004, 0.5275], ["Si", 0.5006, 0.8332, 0.5272], ["Si", 0.5002, 0.3339, 0.5278], ["Si", 0.6661, 0.666, 0.5275], ["Si", 0.8329, 0.9995, 0.5268], ["Si", 0.6669, 0.1668, 0.527], ["Si", 0.8327, 0.4995, 0.5269], ["Si", 0.9987, 0.8318, 0.5266], ["Si", 0.0001, 0.3329, 0.527], ["C", 0.1667, 0.5, 0.5137], ["C", 0.3333, 0.8333, 0.5137], ["C", 0.1667, 1.0, 0.5137], ["C", 0.3333, 0.3333, 0.5137], ["C", 0.5, 0.6667, 0.5137], ["C", 0.5, 0.1667, 0.5137], ["C", 0.6667, 0.5, 0.5137], ["C", 0.8333, 0.8333, 0.5137], ["C", 0.6667, 1.0, 0.5137], ["C", 0.8333, 0.3333, 0.5137], ["C", 0.0, 0.6667, 0.5137], ["C", 0.0, 0.1667, 0.5137], ["Si", 0.1667, 0.5, 0.4736], ["Si", 0.3333, 0.8333, 0.4736], ["Si", 0.1667, 1.0, 0.4736], ["Si", 0.3333, 0.3333, 0.4736], ["Si", 0.5, 0.6667, 0.4736], ["Si", 0.5, 0.1667, 0.4736], ["Si", 0.6667, 0.5, 0.4736], ["Si", 0.8333, 0.8333, 0.4736], ["Si", 0.6667, 1.0, 0.4736], ["Si", 0.8333, 0.3333, 0.4736], ["Si", 0.0, 0.6667, 0.4736], ["Si", 0.0, 0.1667, 0.4736], ["C", 0.1667, 0.6667, 0.4602], ["C", 0.3333, 0.0, 0.4602], ["C", 0.1667, 0.1667, 0.4602], ["C", 0.3333, 0.5, 0.4602], ["C", 0.5, 0.8333, 0.4602], ["C", 0.5, 0.3333, 0.4602], ["C", 0.6667, 0.6667, 0.4602], ["C", 0.8333, 0.0, 0.4602], ["C", 0.6667, 0.1667, 0.4602], ["C", 0.8333, 0.5, 0.4602], ["C", 0.0, 0.8333, 0.4602], ["C", 0.0, 0.3333, 0.4602], ["Si", 0.1667, 0.6667, 0.4203], ["Si", 0.3333, 0.0, 0.4203], ["Si", 0.1667, 0.1667, 0.4203], ["Si", 0.3333, 0.5, 0.4203], ["Si", 0.5, 0.8333, 0.4203], ["Si", 0.5, 0.3333, 0.4203], ["Si", 0.6667, 0.6667, 0.4203], ["Si", 0.8333, 0.0, 0.4203], ["Si", 0.6667, 0.1667, 0.4203], ["Si", 0.8333, 0.5, 0.4203], ["Si", 0.0, 0.8333, 0.4203], ["Si", 0.0, 0.3333, 0.4203], ["C", 1.0, 0.5, 0.4071], ["C", 0.1667, 0.8333, 0.4071], ["C", 0.0, 0.0, 0.4071], ["C", 0.1667, 0.3333, 0.4071], ["C", 0.3333, 0.6667, 0.4071], ["C", 0.3333, 0.1667, 0.4071], ["C", 0.5, 0.5, 0.4071], ["C", 0.6667, 0.8333, 0.4071], ["C", 0.5, 1.0, 0.4071], ["C", 0.6667, 0.3333, 0.4071], ["C", 0.8333, 0.6667, 0.4071], ["C", 0.8333, 0.1667, 0.4071], ["Si", 1.0, 0.5, 0.367], ["Si", 0.1667, 0.8333, 0.367], ["Si", 0.0, 0.0, 0.367], ["Si", 0.1667, 0.3333, 0.367], ["Si", 0.3333, 0.6667, 0.367], ["Si", 0.3333, 0.1667, 0.367], ["Si", 0.5, 0.5, 0.367], ["Si", 0.6667, 0.8333, 0.367], ["Si", 0.5, 1.0, 0.367], ["Si", 0.6667, 0.3333, 0.367], ["Si", 0.8333, 0.6667, 0.367], ["Si", 0.8333, 0.1667, 0.367], ["C", 0.1667, 0.6667, 0.3536], ["C", 0.3333, 0.0, 0.3536], ["C", 0.1667, 0.1667, 0.3536], ["C", 0.3333, 0.5, 0.3536], ["C", 0.5, 0.8333, 0.3536], ["C", 0.5, 0.3333, 0.3536], ["C", 0.6667, 0.6667, 0.3536], ["C", 0.8333, 0.0, 0.3536], ["C", 0.6667, 0.1667, 0.3536], ["C", 0.8333, 0.5, 0.3536], ["C", 0.0, 0.8333, 0.3536], ["C", 0.0, 0.3333, 0.3536], ["H", 0.1667, 0.6667, 0.331], ["H", 0.3333, 0.0, 0.331], ["H", 0.1667, 0.1667, 0.331], ["H", 0.3333, 0.5, 0.331], ["H", 0.5, 0.8333, 0.331], ["H", 0.5, 0.3333, 0.331], ["H", 0.6667, 0.6667, 0.331], ["H", 0.8333, 0.0, 0.331], ["H", 0.6667, 0.1667, 0.331], ["H", 0.8333, 0.5, 0.331], ["H", 0.0, 0.8333, 0.331], ["H", 0.0, 0.3333, 0.331], ["Si", 0.0028, 0.5028, 0.9983], ["Si", 0.166, 0.8404, 0.0008], ["Si", 0.9968, 0.9987, 0.0004], ["Si", 0.1661, 0.3294, 0.0001], ["Si", 0.3345, 0.6661, 0.0004], ["Si", 0.337, 0.1667, 0.001], ["Si", 0.501, 0.4994, 0.9989], ["Si", 0.6684, 0.8313, 0.9995], ["Si", 0.5002, 0.999, 0.0002], ["Si", 0.6674, 0.3347, 0.9996], ["Si", 0.8346, 0.6666, 0.9999], ["Si", 0.8316, 0.1661, 0.9982], ["C", 0.168, 0.6697, 0.0124], ["C", 0.3358, 0.0007, 0.0141], ["C", 0.1668, 0.164, 0.0133], ["C", 0.333, 0.4987, 0.0129], ["C", 0.5017, 0.8325, 0.0128], ["C", 0.5019, 0.335, 0.0133], ["C", 0.6673, 0.6655, 0.0129], ["C", 0.8318, 0.0006, 0.0129], ["C", 0.6667, 0.1671, 0.0126], ["C", 0.8355, 0.5002, 0.0126], ["C", 0.9977, 0.8336, 0.0139], ["C", 0.9999, 0.3338, 0.0118], ["Si", 0.1666, 0.6669, 0.0529], ["Si", 0.334, 0.0001, 0.0536], ["Si", 0.1665, 0.1659, 0.0533], ["Si", 0.3333, 0.4996, 0.053], ["Si", 0.5004, 0.8332, 0.0531], ["Si", 0.5005, 0.3339, 0.0532], ["Si", 0.6667, 0.6663, 0.0529], ["Si", 0.8328, 0.0001, 0.053], ["Si", 0.6667, 0.1668, 0.0529], ["Si", 0.8338, 0.4998, 0.0529], ["Si", 0.9992, 0.8333, 0.0535], ["Si", 0.9996, 0.3334, 0.0525], ["C", 0.1667, 0.5, 0.0665], ["C", 0.3333, 0.8333, 0.0665], ["C", 0.1667, 1.0, 0.0665], ["C", 0.3333, 0.3333, 0.0665], ["C", 0.5, 0.6667, 0.0665], ["C", 0.5, 0.1667, 0.0665], ["C", 0.6667, 0.5, 0.0665], ["C", 0.8333, 0.8333, 0.0665], ["C", 0.6667, 1.0, 0.0665], ["C", 0.8333, 0.3333, 0.0665], ["C", 0.0, 0.6667, 0.0665], ["C", 0.0, 0.1667, 0.0665], ["Si", 0.1667, 0.5, 0.1066], ["Si", 0.3333, 0.8333, 0.1066], ["Si", 0.1667, 1.0, 0.1066], ["Si", 0.3333, 0.3333, 0.1066], ["Si", 0.5, 0.6667, 0.1066], ["Si", 0.5, 0.1667, 0.1066], ["Si", 0.6667, 0.5, 0.1066], ["Si", 0.8333, 0.8333, 0.1066], ["Si", 0.6667, 1.0, 0.1066], ["Si", 0.8333, 0.3333, 0.1066], ["Si", 0.0, 0.6667, 0.1066], ["Si", 0.0, 0.1667, 0.1066], ["C", 0.1667, 0.6667, 0.12], ["C", 0.3333, 0.0, 0.12], ["C", 0.1667, 0.1667, 0.12], ["C", 0.3333, 0.5, 0.12], ["C", 0.5, 0.8333, 0.12], ["C", 0.5, 0.3333, 0.12], ["C", 0.6667, 0.6667, 0.12], ["C", 0.8333, 0.0, 0.12], ["C", 0.6667, 0.1667, 0.12], ["C", 0.8333, 0.5, 0.12], ["C", 0.0, 0.8333, 0.12], ["C", 0.0, 0.3333, 0.12], ["Si", 0.1667, 0.6667, 0.1599], ["Si", 0.3333, 0.0, 0.1599], ["Si", 0.1667, 0.1667, 0.1599], ["Si", 0.3333, 0.5, 0.1599], ["Si", 0.5, 0.8333, 0.1599], ["Si", 0.5, 0.3333, 0.1599], ["Si", 0.6667, 0.6667, 0.1599], ["Si", 0.8333, 0.0, 0.1599], ["Si", 0.6667, 0.1667, 0.1599], ["Si", 0.8333, 0.5, 0.1599], ["Si", 0.0, 0.8333, 0.1599], ["Si", 0.0, 0.3333, 0.1599], ["C", 1.0, 0.5, 0.1731], ["C", 0.1667, 0.8333, 0.1731], ["C", 0.0, 0.0, 0.1731], ["C", 0.1667, 0.3333, 0.1731], ["C", 0.3333, 0.6667, 0.1731], ["C", 0.3333, 0.1667, 0.1731], ["C", 0.5, 0.5, 0.1731], ["C", 0.6667, 0.8333, 0.1731], ["C", 0.5, 1.0, 0.1731], ["C", 0.6667, 0.3333, 0.1731], ["C", 0.8333, 0.6667, 0.1731], ["C", 0.8333, 0.1667, 0.1731], ["Si", 1.0, 0.5, 0.2132], ["Si", 0.1667, 0.8333, 0.2132], ["Si", 0.0, 0.0, 0.2132], ["Si", 0.1667, 0.3333, 0.2132], ["Si", 0.3333, 0.6667, 0.2132], ["Si", 0.3333, 0.1667, 0.2132], ["Si", 0.5, 0.5, 0.2132], ["Si", 0.6667, 0.8333, 0.2132], ["Si", 0.5, 1.0, 0.2132], ["Si", 0.6667, 0.3333, 0.2132], ["Si", 0.8333, 0.6667, 0.2132], ["Si", 0.8333, 0.1667, 0.2132], ["C", 0.1667, 0.6667, 0.2266], ["C", 0.3333, 0.0, 0.2266], ["C", 0.1667, 0.1667, 0.2266], ["C", 0.3333, 0.5, 0.2266], ["C", 0.5, 0.8333, 0.2266], ["C", 0.5, 0.3333, 0.2266], ["C", 0.6667, 0.6667, 0.2266], ["C", 0.8333, 0.0, 0.2266], ["C", 0.6667, 0.1667, 0.2266], ["C", 0.8333, 0.5, 0.2266], ["C", 0.0, 0.8333, 0.2266], ["C", 0.0, 0.3333, 0.2266], ["H", 0.1667, 0.6667, 0.2492], ["H", 0.3333, 0.0, 0.2492], ["H", 0.1667, 0.1667, 0.2492], ["H", 0.3333, 0.5, 0.2492], ["H", 0.5, 0.8333, 0.2492], ["H", 0.5, 0.3333, 0.2492], ["H", 0.6667, 0.6667, 0.2492], ["H", 0.8333, 0.0, 0.2492], ["H", 0.6667, 0.1667, 0.2492], ["H", 0.8333, 0.5, 0.2492], ["H", 0.0, 0.8333, 0.2492], ["H", 0.0, 0.3333, 0.2492], ["O", 0.1696, 0.3179, 0.9655], ["Y", 0.1726, 0.9388, 0.7028], ["O", 0.7472, 0.9596, 0.9086], ["Y", 0.1715, 0.1274, 0.9376], ["O", 0.3162, 0.1721, 0.6167], ["O", 0.5074, 0.1563, 0.8541], ["O", 0.1951, 0.5301, 0.8514], ["Y", 0.583, 0.7355, 0.7107], ["O", 0.5079, 0.0042, 0.615], ["Y", 0.8871, 0.1987, 0.9207], ["O", 0.4906, 0.5074, 0.6178], ["O", 0.8991, 0.1996, 0.8704], ["O", 0.8875, 0.029, 0.6641], ["O", 0.0532, 0.6318, 0.9046], ["Y", 0.6533, 0.979, 0.6458], ["O", 0.1864, 0.8406, 0.8507], ["O", 0.3776, 0.5183, 0.695], ["O", 0.3692, 0.2159, 0.9106], ["Y", 0.7474, 0.2847, 0.8596], ["Y", 0.3259, 0.9966, 0.6365], ["O", 0.4959, 0.4982, 0.9644], ["O", 0.3374, 0.665, 0.9648], ["O", 0.5088, 0.8493, 0.853], ["Y", 0.1147, 0.1597, 0.6414], ["O", 0.1605, 0.5524, 0.6692], ["O", 0.1333, 0.2967, 0.9108], ["Er", 0.1294, 0.3109, 0.8663], ["O", 0.167, 0.346, 0.6168], ["O", 0.363, 0.3537, 0.7609], ["Y", 0.8327, 0.5027, 0.9345], ["O", 0.9954, 0.4964, 0.6136], ["O", 0.518, 0.7905, 0.6703], ["O", 0.6582, 0.3295, 0.7372], ["O", 0.6707, 0.8263, 0.9645], ["O", 0.6791, 0.3287, 0.6165], ["O", 0.1801, 0.1614, 0.6855], ["Y", 0.202, 0.5626, 0.7148], ["Y", 0.3456, 0.3204, 0.7125], ["Y", 0.2466, 0.876, 0.7662], ["O", 0.1532, 0.7437, 0.7251], ["O", 0.6682, 0.3384, 0.9646], ["Y", 0.4119, 0.6508, 0.7834], ["O", 0.8887, 0.865, 0.8474], ["Er", 0.3687, 0.5876, 0.6493], ["O", 0.0078, 0.9539, 0.7284], ["O", 0.1627, 0.8596, 0.9668], ["O", 0.3008, 0.0587, 0.797], ["Y", 0.0792, 0.9754, 0.8189], ["Y", 0.478, 0.2263, 0.7697], ["O", 0.5302, 0.0464, 0.7757], ["Y", 0.5587, 0.1525, 0.705], ["Y", 0.7253, 0.0282, 0.7795], ["O", 0.4977, 0.9937, 0.9651], ["Y", 0.8597, 0.8283, 0.7624], ["O", 0.3071, 0.769, 0.7986], ["O", 0.966, 0.0606, 0.7867], ["O", 0.3984, 0.6894, 0.7405], ["O", 0.0285, 0.7987, 0.7855], ["Y", 0.8515, 0.8214, 0.6458], ["O", 0.3841, 0.6628, 0.9113], ["O", 0.9982, 0.9852, 0.6132], ["Er", 0.7423, 0.5156, 0.7083], ["O", 0.7398, 0.2848, 0.9086], ["Y", 0.9467, 0.0963, 0.7083], ["O", 0.1006, 0.3166, 0.7285], ["Y", 0.5399, 0.8627, 0.9341], ["O", 0.7225, 0.1671, 0.6755], ["O", 0.6828, 0.8352, 0.6158], ["O", 0.1619, 0.8207, 0.6126], ["O", 0.1648, 0.471, 0.79], ["O", 0.7883, 0.6418, 0.9067], ["Y", 0.4654, 0.9882, 0.8232], ["O", 0.353, 0.0967, 0.7334], ["O", 0.7125, 0.0969, 0.8245], ["O", 0.3463, 0.1646, 0.9664], ["O", 0.8301, 0.1575, 0.6147], ["O", 0.3804, 0.9998, 0.679], ["Y", 0.5091, 0.1678, 0.9364], ["O", 0.8257, 0.1637, 0.9636], ["Y", 0.9531, 0.7241, 0.8748], ["Y", 0.6328, 0.4653, 0.6449], ["O", 0.3257, 0.6824, 0.6149], ["O", 0.1874, 0.1606, 0.8491], ["O", 0.8495, 0.5023, 0.6678], ["O", 0.0709, 0.8619, 0.6618], ["O", 0.7462, 0.9682, 0.7326], ["Y", 0.0606, 0.6586, 0.6464], ["O", 0.0619, 0.9398, 0.9067], ["O", 0.6966, 0.6506, 0.6754], ["O", 0.0111, 0.5196, 0.963], ["O", 0.6461, 0.8056, 0.7865], ["O", 0.7076, 0.6536, 0.7352], ["Y", 0.8435, 0.8274, 0.9345], ["O", 0.8268, 0.6503, 0.616], ["O", 0.5411, 0.3436, 0.6868], ["O", 0.9886, 0.9955, 0.9654], ["Er", 0.3305, 0.4813, 0.9389], ["Y", 0.8581, 0.3263, 0.6438], ["Y", 0.3087, 0.7347, 0.8762], ["O", 0.8391, 0.6676, 0.965], ["Y", 0.1403, 0.2792, 0.7722], ["O", 0.8915, 0.5089, 0.8444], ["Y", 0.7491, 0.9562, 0.8585], ["Y", 0.1944, 0.7284, 0.9398], ["O", 0.3789, 0.9274, 0.9101], ["Y", 0.294, 0.0655, 0.8769], ["Y", 0.0945, 0.5943, 0.8195]]}, "definitions": "The barrier for holes is the channel's valence edge less the insulator's, and that for electrons is the insulator's conduction edge less the channel's. By our own rule, the glass's valence edge passes over one filled level for every 20 anions, which in oxides usually puts it 0.2 to 0.7 eV under the highest, and with nitrogen can put it further. Its conduction edge passes over up to as many empty levels that are spread over fewer than ten atoms.", "run_times": ["r²SCAN and HSE06 on the channel's crystal in our DFT code (8 atoms): 8 s on 16 vCPUs (Intel Xeon).", "melt, quench and vibrations of the glass with PET-MAD, 6 runs (100 atoms): 1,072 to 1,211 s each on 4 vCPUs (Intel Xeon).", "r²SCAN relaxation of the glass in our DFT code, 6 runs (100 atoms): 222 to 445 s each on 16 vCPUs (AMD EPYC, Intel Xeon).", "levels of the glass in our DFT code, once with HSE06 and twice with dielectric-dependent PBE0, 6 runs (100 atoms): 214 to 324 s each on 16 vCPUs (AMD EPYC).", "melt and quench of the insulator on the channel with PET-MAD, 10 runs (275 atoms): 852 to 2,474 s each on 16 vCPUs (AMD EPYC, Intel Xeon).", "r²SCAN relaxation of the stack in our DFT code, 10 runs (371 atoms): 258 to 572 s each on 16 vCPUs (AMD EPYC, Intel Xeon)."]}